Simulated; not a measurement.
{"formula": "Cs2YbBr2F2", "space_group": "I4/mmm", "property": "spin–orbit splittings at the band edges", "method": {"name": "r²SCAN with spin–orbit coupling", "program": "dft", "known_error": "In our tests on 11 semiconductors with no atom heavier than tellurium, r²SCAN's split-off energies were typically 5% under the measured ones (in Carrier and Wei, arXiv:cond-mat/0403409), while its gaps are usually too narrow, and its spin splittings have had only one test against measurement (Sakano et al., arXiv:1205.3005)."}, "notes": ["The bands, and so the gap, were made self-consistent with spin–orbit coupling, with no atom moved.", "The crystal has an inversion, which with time reversal keeps every level twofold, so no band's spins are split.", "The ground state's gap with the coupling is from another run, whose band edges were sought in another way.", "The remaining notes are on the crystal's structure and ground state.", "r²SCAN binds trivalent Yb too weakly, by about 0.6 eV for each Yb atom beyond its usual error, and divalent YbCl₂ by 0.4, in our tests against measurement.", "r²SCAN puts ytterbium's filled 4f states too high, so the real gap may be much wider than r²SCAN's.", "The ground state's two gaps alone don't show whether spin–orbit coupling has inverted the bands.", "With spin–orbit coupling a gap in r²SCAN+rVV10 is usually too narrow, unless the bands are inverted, so it needn't be nearer the real one than the gap without."], "values": {"r²SCAN_gap_without_the_coupling_eV": 0.68, "r²SCAN_gap_with_the_coupling_eV": 0.14, "valence_top_at": "Γ", "conduction_bottom_at": "Γ", "valence_spin_splitting_meV": 0, "valence_spin_splitting_coefficient_α_eV_Å": 0, "conduction_spin_splitting_meV": 0, "conduction_spin_splitting_coefficient_α_eV_Å": 0}, "structure": {"cell": {"a": 4.787, "c": 17.264}, "sites": [["Cs", "4e", 0, 0, 0.3763], ["Yb", "2a", 0, 0, 0], ["Br", "4e", 0, 0, 0.1672], ["F", "4c", 0, 0.5, 0]], "relaxed_in": "r²SCAN+rVV10", "starting_structure": "a calculated one from the Open Quantum Materials Database"}, "ground_state": {"method": "r²SCAN+rVV10", "program": "dft", "energy_above_hull_meV_per_atom": 117, "magnetic_order": "none"}, "notes_on_the_results": {"notes": ["Without the coupling, neither edge is a threefold level that lies clear of the other bands, so no split-off energy is given."]}, "run_times": {"this_property": ["r²SCAN single point, 2 runs (7 atoms): 11 s (75 k-points) and 15 s (243 k-points) on 4 vCPUs (Intel Xeon).", "r²SCAN single point with band energies, 2 runs (7 atoms, 147 k-points): 9 s (bands at 3 k-points) and 21 s (bands at 65 k-points) on 4 vCPUs (Intel Xeon).", "r²SCAN+SOC single point with band energies (7 atoms, 72 k-points, with a search for the band edges over many further k-points): 7 s on 16 vCPUs (Intel Xeon).", "Together these used 5.6 vCPU-minutes."]}}